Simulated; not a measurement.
{"formula": "Li6Ac2O5(O2)", "space_group": "P-1", "property": "electric field gradients and quadrupole couplings", "method": {"name": "r²SCAN", "program": "dft", "known_error": "In our tests on 74 crystals, 83 quadrupole couplings of various elements lay typically 10% from the measured ones, and within 25% four times in five, though small ones can be far off."}, "notes": ["The gradients are for atoms at rest. Vzz is the tensor's principal value of largest size. A coupling is the size of eQVzz/h, for the isotope's tabulated quadrupole moment Q (Stone, IAEA, INDC(NDS)-0833, 2021). A site's number counts its element's sites in the structure's order.", "We haven't compared a gradient at Ac with measurement, so the known error doesn't cover it.", "The values leave out spin–orbit coupling.", "The remaining notes are on the crystal's structure and ground state.", "The gap in r²SCAN is typically 20 to 30% too narrow, by our tests."], "caution": "Some of these results are doubtful; see the notes after them.", "structure": {"cell": {"a": 5.379, "b": 5.994, "c": 6.132, "alpha": 85.61, "beta": 84.58, "gamma": 64.44}, "sites": [["Li", "2i", 0.1476, 0.1606, 0.7753], ["Li", "2i", 0.3194, 0.6776, 0.0801], ["Li", "2i", 0.4803, 0.3473, 0.5968], ["Ac", "2i", 0.1112, 0.2594, 0.2596], ["O", "1a", 0, 0, 0], ["O", "2i", 0.1907, 0.6099, 0.3871], ["O", "2i", 0.3014, 0.3832, 0.8936], ["O", "2i", 0.4104, 0.9463, 0.563]], "relaxed_in": "r²SCAN", "starting_structure": "a calculated one from the Open Quantum Materials Database"}, "values": {"sites": {"Li1": {"Vzz_1e21_V_per_m2": 0.1, "asymmetry": 0.8, "Vzz_axis": "at 27° to its shortest bond (to O)", "isotope": "7Li", "quadrupole_coupling_size_MHz": 0.096, "highest_NQR_line_MHz": 0.053}, "Li2": {"Vzz_1e21_V_per_m2": 0.149, "asymmetry": 0.83, "Vzz_axis": "at 75° to its shortest bond (to O)", "isotope": "7Li", "quadrupole_coupling_size_MHz": 0.144, "highest_NQR_line_MHz": 0.08}, "Li3": {"Vzz_1e21_V_per_m2": 0.22, "asymmetry": 0.38, "Vzz_axis": "at 74° to its shortest bond (to O)", "isotope": "7Li", "quadrupole_coupling_size_MHz": 0.212, "highest_NQR_line_MHz": 0.108}, "Ac": {"Vzz_1e21_V_per_m2": -33.5, "asymmetry": 0.25}, "O1": {"Vzz_1e21_V_per_m2": -2.02, "asymmetry": 0.98, "isotope": "17O", "quadrupole_coupling_size_MHz": 1.25, "highest_NQR_line_MHz": 0.332}, "O2": {"Vzz_1e21_V_per_m2": 1.77, "asymmetry": 0.08, "isotope": "17O", "quadrupole_coupling_size_MHz": 1.1, "highest_NQR_line_MHz": 0.328}, "O3": {"Vzz_1e21_V_per_m2": 1.96, "asymmetry": 0.41, "isotope": "17O", "quadrupole_coupling_size_MHz": 1.21, "highest_NQR_line_MHz": 0.353}, "O4": {"Vzz_1e21_V_per_m2": 30.2, "asymmetry": 0.09, "isotope": "17O", "quadrupole_coupling_size_MHz": 18.7, "highest_NQR_line_MHz": 5.6}}}, "ground_state": {"method": "r²SCAN", "program": "dft", "energy_above_hull_meV_per_atom": 40, "magnetic_order": "none"}, "notes_on_the_results": {"notes": ["Where the asymmetry is near 1, Vzz's sign and axis say little."]}, "run_times": {"this_property": ["r²SCAN single point with electric field gradients (15 atoms, 240 k-points): 25 s on 16 vCPUs (Intel Xeon)."]}}